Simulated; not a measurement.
{"formula": "AuSn4Te5", "space_group": "I4/mmm", "property": "Mössbauer parameters", "of": {"nucleus": "197Au"}, "method": {"name": "r²SCAN+rVV10", "program": "dft", "known_error": "Those of linear gold(I) were 11 to 38% too small, and those of square-planar gold(III) up to 1.9 mm/s off, most of all where the measured one is near zero."}, "notes": ["Spin–orbit coupling is left out, which can move the gradients at and beside Au, Sn and Te. In our tests it moved some heavy elements' by next to nothing, and Bi's in Bi₂Se₃ by over half."], "values": {"sites": {"Au": {"isomer_shift_mm_per_s": null, "quadrupole_splitting_mm_per_s": -0.44, "Vzz_1e21_V_per_m2": -4.12, "asymmetry": 0, "Vzz_axis": "along c (towards a neighbouring Te)"}}}, "structure": {"cell": {"a": 4.384, "c": 30.841}, "sites": [["Au", "2a", 0, 0, 0], ["Sn", "4e", 0, 0, 0.1969], ["Sn", "4e", 0, 0, 0.4021], ["Te", "2b", 0, 0, 0.5], ["Te", "4e", 0, 0, 0.0938], ["Te", "4e", 0, 0, 0.2995]], "relaxed_in": "r²SCAN+rVV10", "starting_structure": "a calculated one from the Alexandria database"}, "ground_state": {"method": "r²SCAN+rVV10", "program": "dft", "energy_above_hull_meV_per_atom": 59, "magnetic_order": "none"}, "notes_on_the_results": {"notes": ["The parameters are for atoms at rest. Velocities are for the γ ray of 77.3 keV. The splitting has the sign of eQVzz, for the ground level's tabulated quadrupole moment Q of +547 mb (Stone, IAEA, INDC(NDS)-0833, 2021).", "At Au the isomer shift comes out as −0.88 mm/s.", "At Au, a coarser mesh of k-points changes the quadrupole splitting by 0.04 mm/s.", "By Löwdin's projections in the DFT code, Au's d orbitals hold 9.74 electrons, and dxy + dx²−y² − (dxz + dyz)/2 − dz² is +0.02, with z along the axis of Vzz. These counts move charge from anions to cations, so they compare only between sites with like neighbours, and to about 0.03 electron. A positive imbalance makes Vzz more positive, but uneven p orbitals, which aren't counted, often outweigh it.", "The isomer shift is against a source in Pt, from the density at the nucleus by a straight line that is fitted to the measured shifts of 12 sites. It misses those by nearly a fifth of their range, so the shift isn't given as a value."]}, "run_times": {"this_property": ["r²SCAN+rVV10 single point with electric field gradients (10 atoms, 1,600 k-points): 2.5 min on 4 vCPUs (Intel Xeon).", "r²SCAN+rVV10 single point with electric field gradients on a coarser k-mesh as a check (10 atoms, 675 k-points): 68 s on 4 vCPUs (Intel Xeon).", "r²SCAN+rVV10 single point (10 atoms, 288 k-points): 68 s on 4 vCPUs (Intel Xeon).", "Together these used 19 vCPU-minutes."]}}